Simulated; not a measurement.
{"formula": "Cu2InAlTe4", "space_group": "I-4", "property": "Seebeck coefficient against doping and temperature", "of": {"carriers": "electrons"}, "method": {"name": "Boltzmann equation at a constant relaxation time, on HSE06's bands with spin–orbit coupling, as our own script fitted them to its levels and r²SCAN's", "program": "The DFT code and BoltzTraP2 26.3.1", "known_error": "In our tests on 16 doped crystals with gaps under 1 eV in r²SCAN, it missed 66 measured coefficients by 20 μV/K in the median, and nine in ten by under 70."}, "notes": ["BoltzTraP2 interpolated the bands from 236 k-points that symmetry leaves distinct, and misses further points near the edges by about 1 meV.", "Each mass is that of one parabolic band with as many electrons and the same conductivity or Seebeck coefficient.", "The values without an axis are for grains of all orientations side by side.", "While one sign of carrier conducts, the coefficient depends on how the relaxation time changes with energy, and not on its length. The second set of values has scattering in proportion to the density of states, which in doped crystals missed measurements by more, nearly always falling short, and sometimes had the wrong sign.", "Doping only moves the Fermi level in the static crystal's bands, which is crude at 10²¹ per cm³. Phonon drag and polarons are left out, and whether the crystal can be so doped or so heated isn't calculated.", "The remaining notes are on the crystal's structure and ground state.", "r²SCAN+rVV10 puts Cu's and Ag's filled d levels too high, so such a compound's gap is typically 0.6 to 1.1 eV too narrow, and can close.", "With spin–orbit coupling a gap in r²SCAN+rVV10 is usually too narrow, so it needn't be nearer the real one than the gap without."], "values": {"net_doping_per_cm3": [1e+18, 1e+19, 1e+20, 1e+21], "seebeck_coefficient_microvolt_per_K": {"300 K": [-359, -197, -86, -31], "600 K": [-508, -317, -158, -62], "900 K": [-591, -395, -216, -87]}, "seebeck_coefficient_with_scattering_by_density_of_states_microvolt_per_K": {"300 K": [-213, -72, -21, 13], "600 K": [-363, -180, -56, 10], "900 K": [-454, -261, -100, -4]}, "seebeck_coefficient_by_axis_microvolt_per_K": {"a": {"300 K": [-360, -198, -88, -36], "600 K": [-512, -321, -163, -68], "900 K": [-598, -402, -224, -94]}, "c": {"300 K": [-357, -194, -80, -4], "600 K": [-496, -305, -141, -28], "900 K": [-568, -372, -190, -54]}}, "conductivity_over_relaxation_time_1e18_per_ohm_m_s": {"300 K": [0.14, 1.2, 9.3, 47], "600 K": [0.1, 0.97, 8.1, 45], "900 K": [0.076, 0.75, 6.7, 41]}, "conductivity_over_relaxation_time_by_axis_1e18_per_ohm_m_s": {"a": {"300 K": [0.15, 1.4, 10, 60], "600 K": [0.11, 1.1, 9.2, 56], "900 K": [0.088, 0.87, 7.9, 52]}, "c": {"300 K": [0.11, 0.99, 7.0, 23], "600 K": [0.076, 0.73, 5.8, 22], "900 K": [0.053, 0.52, 4.5, 20]}}, "undoped_seebeck_coefficient_microvolt_per_K": {"900 K": -192}, "undoped_seebeck_coefficient_with_scattering_by_density_of_states_microvolt_per_K": {"900 K": -388}, "undoped_seebeck_coefficient_by_axis_microvolt_per_K": {"a": {"900 K": -262}, "c": {"900 K": -6}}, "undoped_conductivity_over_relaxation_time_1e18_per_ohm_m_s": {"900 K": 0.0014}, "undoped_conductivity_over_relaxation_time_by_axis_1e18_per_ohm_m_s": {"a": {"900 K": 0.0015}, "c": {"900 K": 0.0012}}, "undoped_carriers_of_each_sign_per_cm3": {"900 K": 1.1e+16}, "fermi_level_above_the_conduction_band_bottom_eV": {"300 K": [-0.02, 0.05, 0.16, 0.4], "600 K": [-0.14, -0.02, 0.13, 0.38], "900 K": [-0.3, -0.12, 0.08, 0.35]}, "conductivity_mass_in_electron_masses": {"300 K": [0.2, 0.23, 0.3, 0.59], "600 K": [0.28, 0.29, 0.35, 0.63], "900 K": [0.37, 0.37, 0.42, 0.68]}, "seebeck_mass_in_electron_masses": {"300 K": [0.35, 0.44, 0.65, 1.0], "600 K": [0.56, 0.58, 0.71, 1.0], "900 K": [0.71, 0.72, 0.79, 1.0]}, "highest_power_factor_over_relaxation_time_1e10_W_per_m_K2_s": {"300 K": 6.9, "600 K": 21, "900 K": 37}, "doping_at_that_power_factor_per_cm3": {"300 K": 9e+19, "600 K": 2e+20, "900 K": 3e+20}, "seebeck_coefficient_at_that_power_factor_microvolt_per_K": {"300 K": -89, "600 K": -120, "900 K": -140}, "with_a_coefficient_of_at_least_100_microvolt_per_K": {"highest_power_factor_over_relaxation_time_1e10_W_per_m_K2_s": {"300 K": 6.8}, "doping_at_that_power_factor_per_cm3": {"300 K": 7e+19}, "seebeck_coefficient_at_that_power_factor_microvolt_per_K": {"300 K": -100}}, "gap_of_these_bands_eV": 1.34}, "structure": {"cell": {"a": 6.106, "c": 12.182}, "sites": [["Cu", "2a", 0, 0, 0], ["Cu", "2c", 0, 0.5, 0.25], ["In", "2b", 0, 0, 0.5], ["Al", "2d", 0, 0.5, 0.75], ["Te", "8g", 0.2286, 0.2372, 0.1303]], "relaxed_in": "r²SCAN+rVV10", "starting_structure": "a calculated one, made by putting other elements into a structure from the Materials Project or the Crystallography Open Database and relaxing it with the learned potential PET-OMat"}, "ground_state": {"method": "r²SCAN+rVV10", "program": "dft", "energy_above_hull_meV_per_atom": 2, "magnetic_order": "none"}, "notes_on_the_results": {"notes": ["The bands are r²SCAN's, corrected by a fit to HSE06's own levels at 36 k-points. Near the edges the fit misses a point that is left out of it by about 3 meV, on average.", "The bands have a gap of 1.34 eV, against a gap of 0.83 eV in r²SCAN with spin–orbit coupling.", "Within 0.3 eV of their bottom, the conduction bands have minima at Γ (one valley), at the zone-boundary point k = (0.5, 0.5, 0) (2 valleys, 0.05 eV higher) and at the zone-boundary point k = (0, 0, 1) (one valley, 0.13 eV higher). Here k is in the reciprocal axes of the conventional cell. Valleys with a barrier of under 15 meV between them count as one.", "The undoped values hang on the gap, and the coefficient above all on the assumption that electrons and holes have the same relaxation time. At 900 K they hold only for a perfect crystal, since a real one's defects can outnumber so few carriers. At 300 and 600 K the gap is too wide for the sums to give them.", "The highest power factor is sought among the dopings of 10¹⁷ to 10²¹ per cm³ that give the coefficient the carriers' own sign, and leave the Fermi level within 0.5 eV of the gap. At 300 K its coefficient is under 100 μV/K in size, so the carriers' own conduction of heat would leave a poor thermoelectric."]}, "run_times": {"this_property": ["r²SCAN single point, 2 runs (8 atoms): 8 s (4×4×4 k-mesh) and 15 s (200 k-points) on 4 vCPUs (AMD EPYC).", "r²SCAN single point with band energies, 2 runs (8 atoms, 4×4×4 k-mesh): 12 s (bands at 23 k-points) and 22 s (bands at 62 k-points) on 4 vCPUs (AMD EPYC).", "r²SCAN+SOC single point with band energies, 6 runs (8 atoms, 4×4×4 k-mesh): from 15 s (bands at 26 k-points) to 40 s (bands at 98 k-points) on 16 vCPUs (AMD EPYC), summing to 2.6 min.", "r²SCAN+SOC single point with band energies (8 atoms, 4×4×4 k-mesh, bands at 2 k-points): 24 s on 4 vCPUs (AMD EPYC).", "Gaussian-process model of a hybrid's correction to the bands, 3 runs: 1 to 2 s each on 4 vCPUs (AMD EPYC), summing to 4 s.", "HSE06+SOC single point with band energies, 2 runs (8 atoms, 16 k-points, light settings): 3.4 min (bands at 13 k-points) and 3.7 min (bands at 18 k-points) on 16 vCPUs (AMD EPYC).", "BoltzTraP2, band interpolation and Boltzmann transport (8 atoms, 14 bands, 236 irreducible k-points): 16 s on 4 vCPUs (AMD EPYC).", "BoltzTraP2, band interpolation and search for valleys (8 atoms, 14 bands, 236 irreducible k-points): 11 s on 4 vCPUs (AMD EPYC).", "Together these used 2.7 vCPU-hours."]}}